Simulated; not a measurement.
{"formula": "LiEu4B3N6", "space_group": "Im-3m", "property": "magnetic ordering temperature, exchange couplings and magnons", "method": {"name": "r²SCAN+U (U = 5.4 eV on Eu) linear response, with a classical Monte Carlo", "program": "The DFT code and UppASD 6.0.2"}, "notes": ["The spins are turned slightly, with all the electrons free to relax, and the energy is mapped on E = −Σ J e·e over pairs of unit vectors, so a positive J favours parallel spins.", "The magnons are from linear spin-wave theory without anisotropy.", "The Curie–Weiss temperature is much rougher than an ordering temperature, and can have the wrong sign where couplings compete.", "A coupling's neighbours are the number of such pairs that an atom of its first site has, on average.", "The remaining notes are on the crystal's structure and ground state.", "r²SCAN can make the volume of a compound of divalent Eu 5% too small.", "r²SCAN can choose the wrong magnetic order in a metal."], "caution": "The crystal's structure or ground state is in some doubt; see the notes after the results.", "structure": {"cell": {"a": 7.323}, "sites": [["Li", "2a", 0, 0, 0], ["Eu", "8c", 0.25, 0.25, 0.25], ["B", "6b", 0, 0.5, 0.5], ["N", "12e", 0.3163, 0, 0]], "relaxed_in": "r²SCAN", "starting_structure": "a measured one from the Crystallography Open Database"}, "values": {"curie_temperature_K": 40, "mean_field_temperature_K": 55, "curie_weiss_temperature_K": 55, "model_keeps_the_order": true, "magnon_bandwidth_meV": 8.4, "spin_wave_stiffness_meV_Å2": 10.0, "exchange_stiffness_pJ_per_m": 0.57, "mean_spins_with_what_they_induce_μB": {"Eu": 7.0}, "chief_couplings": [{"pair": "Eu–Eu", "distance_Å": 3.66, "neighbours": 6, "J_meV": 2.3}, {"pair": "Eu–Eu", "distance_Å": 5.18, "neighbours": 6, "J_meV": -0.17}, {"pair": "Eu–Eu", "distance_Å": 5.18, "neighbours": 6, "J_meV": 0.04}, {"pair": "Eu–Eu", "distance_Å": 6.34, "neighbours": 6, "J_meV": 0.14}, {"pair": "Eu–Eu", "distance_Å": 6.34, "neighbours": 2, "J_meV": 0.0}]}, "measured": ["The measured magnetic order is ferromagnetic, by magnetic susceptibility (Somer et al., Zeitschrift für Anorganische und Allgemeine Chemie, 2004).", "A real order can be non-collinear, or repeat over a longer distance than any of the few arrangements that are calculated."], "ground_state": {"method": "r²SCAN", "program": "dft", "energy_above_hull_meV_per_atom": 0, "magnetic_order": "ferromagnetic"}, "notes_on_the_results": {"notes": ["Europium's couplings are weak, so they can be sensitive to the PAW data, to the U, and to the orbitals on which that acts, which here are orthogonalised pseudo-atomic ones.", "In this calculation it is an insulator.", "All of one atom's couplings add up to: Eu +14.1 meV. The model fades them out between 7 and 14 Å, and each sum is of the faded ones, though the chief couplings are given whole.", "In the model this order is stable against every small turn, so no spiral, canting or other order lies lower.", "The response is on a k-mesh of 125 points, with a smearing of 0.05 eV.", "The remaining notes are on the crystal's structure and ground state.", "r²SCAN puts europium's filled 4f states too high, which often closes a gap, and then makes its magnetic order unreliable. In that functional the crystal's electrons nearly fill whole bands, so the real one may well be a semiconductor."]}, "run_times": {"this_property": ["r²SCAN+U single point (14 atoms, 5×5×5 k-mesh, spin-polarised, light settings): 10 s on 4 vCPUs (AMD EPYC).", "r²SCAN+U single point with exchange couplings (14 atoms, 5×5×5 k-mesh, spin-polarised): 4.8 min on 4 vCPUs (Intel Xeon).", "UppASD, classical Heisenberg Monte Carlo temperature scan with the model's ground state and spin waves (4 spins and 500 couplings per cell, supercells of some thousands of spins): 85 s on 2 vCPUs (AMD EPYC).", "Together these used 23 vCPU-minutes."]}}